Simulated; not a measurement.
{"material": "amorphous AlN", "defect": "Yb in place of Al", "method": "These results are calculated by density functional theory, in the hybrid HSE06 unless a key names another functional. The film is modelled by 6 periodic cells, with no surface, which were chosen from 12 for a low energy and a wide gap. First the learned potential PET-MAD-S 1.6 quenched them from the melt at about 100 K/ps, with springs to keep hot anions from pairing. r²SCAN then aged each by keeping whichever of over 100 local disturbances lowered it, and r²SCAN+rVV10 relaxed it to zero stress. Plain r²SCAN then relaxed its atoms once more. Each site is a random Al atom of a cell. The film only relaxes about the defect, and isn't melted or annealed with it, so an impurity that was there during growth may be bonded otherwise. Our plane-wave PAW DFT code relaxed each charge at fixed volume and spin, first in r²SCAN (500 eV) from distorted starts and from the neighbouring charges' structures, and then in HSE06 (450 eV) from the best of those, at the k-point (¼, ¼, ¼), with Γ too for the band edges. Spin–orbit coupling and zero-point motion are left out. Charged cells have Kumagai and Oba's correction, and vertical levels that of Gake et al., both in our own code, with the film's dielectric constants from perturbation theory in r²SCAN, at Γ in one to three of its cells.", "known_error": "In our tests, mostly on vacancies, H and main-group guests in oxides and nitrides, a site's thermodynamic level in HSE06 moved by 0.05 eV in VASP at the same structures (root mean square), by 0.2 in a cell four times as large, and by 0.2 with 60% more starts, which moved a mean of six sites by 0.1. Most hardly moved, and a few by 1 eV or more. Those starts moved HSE06's vertical levels by 0.4 eV, and formation energies in both HSE06 and r²SCAN by 0.2, apart from two sites in Si₃N₄. Where we compared them, HSE06's gaps of such cells lay from about 1.5 eV under measured ones (SiO₂ and AlN) to about 1 over (Nb₂O₅), so whether a level near an edge is in a real film's gap isn't settled.", "check_against_measurements": "We found no measured level of an identified defect in an amorphous nitride. In HSE06, eleven vertical levels in amorphous oxides were 0.9 eV from measured absorption, photoemission and detrapping energies (root mean square), which misses our bar of 0.6, though an absorption also has the attraction that these leave out. The error in a change was 1.2 eV, against 2.1 for predicting none. HSE06's thermodynamic levels in two silicate glasses failed against redox potentials in melts: under 80% of pairs were in order, and changes were worse than predicting none. A melt compensates each charge and these cells don't, and the errors follow the defect's charge, by about 1 eV for each unit.", "warnings": ["Where a relaxed state has an unpaired hole on the film's anions, its spin was only tried parallel to the 4f shell's."], "definitions": "A level is the Fermi level at which two relaxed charges are equal in energy, whatever barrier lies between them. A vertical level keeps the atoms of its first charge, and has no attraction between electron and hole. Each method's edges are its own highest filled and lowest empty levels of the same cell with nothing added. They can be tail states, and they and the film's own traps can lie on the miscoordinated atoms that a fast quench leaves. U is the level at which a charge gains an electron less that at which it loses one. It is given only at sites where every carrier is on or beside the defect, and the spin on the Yb changes in both steps with no bond between anions made or broken, so its mean needn't be the difference of the mean levels. A carrier counts as spread if under about half of it lies in a sphere of 15 atoms' volume. So small a cell can't hold a shallow, hydrogen-like state. A state with no unpaired electron is spin-restricted. Each method has its own state of each charge, which is the lowest that it found, except that one with a spread carrier has to be 0.7 eV lower to count, and one with a carrier trapped elsewhere 0.5 eV. Charges that weren't tried can be lower, as the film itself can trap further carriers. A bond is any contact within 0.45 Å of the covalent radii's sum that no third atom bridges at over 80°. Formation energies have the Fermi level at the method's own valence edge, and exchange atoms with fcc Yb and fcc Al. They leave out what the glass itself gained, where undoing the defect shows a gain. If the Yb held all the change, its formal valence would be the charge plus 3. An atom's spin or share is that in its Voronoi cell.", "charges_tried": ["+1", "0", "−1"], "site": "3 of 6", "place_angstrom": [5.96, 7.33, 3.9], "bonds_of_the_Al_that_was_there_in_r2scan": "N at 1.82, N at 1.89, N at 1.91, N at 2.08 Å", "the_host_cells_atoms_by_number_of_bonds_in_r2scan": {"Al": {"4": 52, "5": 2}, "N": {"3": 3, "4": 48, "5": 3}}, "structure_before_relaxing_made_from_the_r2scan_host": {"lattice_angstrom": [[10.705, 0.008, -0.05], [0.007, 10.596, -0.036], [-0.052, -0.034, 10.426]], "positions_angstrom": {"Al1": [0.18, 5.6, 6.19], "Al2": [9.74, 8.95, 0.03], "Al3": [0.81, 7.41, 4.49], "Al4": [8.64, 6.79, 5.51], "Al5": [7.85, 10.58, 8.71], "Al6": [9.98, 5.23, 3.28], "Al7": [3.62, 3.82, 0.92], "Al8": [7.0, 4.4, 2.62], "Al9": [1.84, 9.58, 0.05], "Al10": [10.07, 8.92, 7.12], "Al11": [5.59, 8.86, 8.34], "Al12": [6.46, 2.64, 7.84], "Al13": [3.19, 8.7, 2.7], "Al14": [0.47, 6.68, 9.17], "Al15": [4.3, 9.15, 5.43], "Al16": [2.91, 1.41, 4.51], "Al17": [7.41, 5.04, 7.98], "Al18": [2.12, 4.31, 3.84], "Al19": [-0.01, 2.29, 3.28], "Al20": [10.33, 1.39, 9.77], "Al21": [5.8, 7.03, 6.64], "Al22": [6.03, 1.78, 0.34], "Al23": [1.86, 9.56, 5.66], "Al24": [9.73, 3.55, 8.34], "Al25": [4.44, 5.4, 8.62], "Al26": [6.27, 4.8, 10.29], "Al27": [8.94, 8.24, 2.96], "Al28": [2.64, 1.92, 9.81], "Al29": [7.32, 9.58, 5.58], "Al30": [3.19, 8.3, 8.06], "Al31": [1.85, 4.06, 8.41], "Al32": [8.57, 0.94, 3.85], "Al33": [0.53, 4.23, 0.77], "Al34": [9.81, 0.95, 6.47], "Al35": [3.13, 6.24, 6.01], "Al36": [1.28, 0.94, 7.89], "Al37": [5.68, 10.45, 3.06], "Al38": [5.76, 1.91, 4.73], "Al39": [8.4, 3.54, 5.39], "Al40": [3.64, 7.24, 0.07], "Al41": [3.62, 3.23, 6.63], "Al42": [4.62, 9.96, 0.2], "Al43": [8.93, 6.2, 0.75], "Al44": [4.25, 5.97, 2.02], "Al45": [0.58, 10.03, 2.76], "Al46": [4.13, 0.78, 7.37], "Al47": [8.62, 3.26, 1.11], "Al48": [0.91, 7.22, 1.64], "Al49": [5.06, 4.71, 4.13], "Al50": [3.23, 1.11, 2.06], "Al51": [6.83, 8.67, 0.51], "Al52": [8.11, 7.39, 8.66], "Al53": [8.48, 0.32, 1.46], "N54": [9.85, 3.17, 10.23], "N55": [0.58, 10.27, 6.71], "N56": [6.72, 3.4, 0.99], "N57": [0.59, 3.99, 2.74], "N58": [9.0, 1.91, 2.27], "N59": [4.45, 5.41, 0.15], "N60": [7.79, 5.81, 9.69], "N61": [6.46, 10.6, 1.27], "N62": [7.19, 8.9, 9.14], "N63": [4.9, 6.19, 5.27], "N64": [6.61, 1.32, 9.07], "N65": [4.46, 1.24, 3.45], "N66": [10.4, 7.02, 3.04], "N67": [0.54, 9.0, 1.15], "N68": [2.75, 3.11, 5.08], "N69": [5.2, 2.13, 6.54], "N70": [2.11, 7.81, 9.44], "N71": [4.82, 8.82, 3.64], "N72": [5.82, 8.92, 6.45], "N73": [8.43, 8.01, 1.15], "N74": [1.66, 8.97, 3.89], "N75": [5.11, 8.23, 0.43], "N76": [7.69, 7.96, 4.39], "N77": [6.9, 0.4, 4.43], "N78": [9.37, 5.09, 5.05], "N79": [5.91, 5.89, 2.78], "N80": [3.18, 10.01, 1.32], "N81": [4.1, 2.0, 0.57], "N82": [2.02, 3.67, 10.25], "N83": [10.42, 1.91, 7.93], "N84": [4.74, 7.16, 8.19], "N85": [9.12, 0.07, 10.19], "N86": [3.3, 0.11, 5.81], "N87": [2.81, 7.11, 1.82], "N88": [0.28, 5.02, 7.99], "N89": [6.64, 3.56, 4.31], "N90": [1.51, 1.14, 3.07], "N91": [8.14, 3.51, 7.27], "N92": [2.87, 8.1, 6.28], "N93": [10.35, 7.49, 5.97], "N94": [7.57, 6.6, 7.03], "N95": [9.39, 10.05, 2.99], "N96": [3.17, 4.89, 7.42], "N97": [8.66, 4.9, 2.04], "N98": [3.66, 4.38, 2.74], "N99": [1.35, 0.59, 9.76], "N100": [5.85, 4.27, 8.54], "N101": [9.58, 2.03, 4.94], "N102": [4.12, 9.98, 8.68], "N103": [2.76, 2.12, 7.95], "N104": [9.89, 8.01, 8.79], "N105": [0.11, 6.04, 0.43], "N106": [8.57, 10.18, 6.89], "N107": [1.65, 5.79, 4.98], "Yb108": [5.96, 7.33, 3.9]}}, "gap_in_hse06_ev": 3.42, "gap_in_r2scan_ev": 2.65, "levels": [{"charges": "+1/0", "above_valence_edge_in_hse06_ev": 0.57, "below_conduction_edge_in_hse06_ev": 2.85, "above_valence_edge_in_r2scan_ev": 0.02, "notes_on_hse06": ["Here a carrier lies mainly on the film's atoms beyond the defect's first neighbours at charge +1, in a trap that the film has anyway or that the defect made."]}, {"charges": "0/−1", "above_valence_edge_in_hse06_ev": 2.75, "below_conduction_edge_in_hse06_ev": 0.68, "above_valence_edge_in_r2scan_ev": 1.63}], "vertical_levels": [{"from_charge": "0", "to_charge": "−1", "above_valence_edge_in_hse06_ev": 3.71, "below_conduction_edge_in_hse06_ev": -0.28, "notes_on_hse06": ["Here it lies within the conduction band."]}, {"from_charge": "−1", "to_charge": "0", "above_valence_edge_in_hse06_ev": 1.89, "below_conduction_edge_in_hse06_ev": 1.54}], "states_in_hse06": [{"charge": "+1", "unpaired_electrons": 2, "carriers": "some trapped elsewhere in the film", "lowest_of_the_charges_tried_at_fermi_levels": "below 0.57 eV", "formation_energy_in_r2scan_ev": 1.17, "correction_included_in_hse06_ev": 0.43, "bonds_of_the_added_Yb": "N at 2.11, N at 2.17, N at 2.17, N at 2.29, N at 2.97 Å", "atoms_with_most_spin": [{"atom": "Yb108", "spin": 0.99}, {"atom": "N75", "spin": 0.77, "from_the_added_atom_angstrom": 3.8, "bonds": "Al at 1.86, Al at 1.88, Al at 1.90 Å"}], "other_minima": [{"uncorrected_energy_over_this_in_hse06_ev": 0.24, "unpaired_electrons": 2}, {"uncorrected_energy_over_this_in_hse06_ev": 0.29, "unpaired_electrons": 2}], "unpaired_electrons_tried_in_either_method": [0, 2], "starts": {"HSE06": 5, "r²SCAN": 17}, "largest_force_ev_per_angstrom": 0.025, "relaxed_positions_of_atoms_that_moved_over_0.15_angstrom": {"Al11": [5.61, 8.87, 8.16], "Al26": [6.22, 4.95, 10.52], "Al27": [9.08, 8.3, 2.98], "Al42": [4.62, 10.12, 0.02], "Al49": [4.74, 4.29, 4.27], "N59": [4.3, 5.43, 0.08], "N63": [4.86, 5.96, 5.25], "N68": [3.16, 3.27, 4.99], "N71": [4.76, 8.93, 3.56], "N72": [5.85, 8.8, 6.3], "N76": [7.98, 8.06, 4.47], "N79": [6.0, 5.87, 2.18], "Yb108": [6.09, 7.23, 3.79]}}, {"charge": "0", "unpaired_electrons": 1, "carriers": "on or beside the defect", "lowest_of_the_charges_tried_at_fermi_levels": "above 0.57 eV and below 2.75 eV", "formation_energy_in_r2scan_ev": 1.19, "bonds_of_the_added_Yb": "N at 2.07, N at 2.15, N at 2.18, N at 2.31, N at 2.98 Å", "atoms_with_most_spin": [{"atom": "Yb108", "spin": 0.99}], "unpaired_electrons_tried_in_either_method": [1], "starts": {"HSE06": 2, "r²SCAN": 11}, "largest_force_ev_per_angstrom": 0.032, "relaxed_positions_of_atoms_that_moved_over_0.15_angstrom": {"Al8": [6.96, 4.26, 2.63], "Al44": [4.12, 5.85, 1.99], "Al49": [4.86, 4.48, 4.12], "N63": [4.86, 6.02, 5.3], "N68": [3.14, 3.28, 4.99], "N71": [4.71, 9.0, 3.62], "N76": [7.97, 8.08, 4.47], "N79": [5.77, 5.61, 2.67], "N98": [3.48, 4.28, 2.6]}}, {"charge": "−1", "unpaired_electrons": 0, "carriers": "on or beside the defect", "lowest_of_the_charges_tried_at_fermi_levels": "above 2.75 eV", "formation_energy_in_r2scan_ev": 2.82, "correction_included_in_hse06_ev": -0.07, "bonds_of_the_added_Yb": "N at 2.20, N at 2.27, N at 2.34, N at 2.63, N at 2.76 Å", "other_minima": [{"uncorrected_energy_over_this_in_hse06_ev": 0.16, "unpaired_electrons": 0}], "unpaired_electrons_tried_in_either_method": [0], "starts": {"HSE06": 3, "r²SCAN": 13}, "largest_force_ev_per_angstrom": 0.04, "relaxed_positions_of_atoms_that_moved_over_0.15_angstrom": {"Al7": [3.52, 3.77, 0.7], "Al8": [6.89, 4.18, 2.58], "Al18": [1.98, 4.21, 3.82], "Al27": [9.1, 8.34, 2.99], "Al40": [3.76, 7.21, 0.18], "Al44": [3.94, 5.65, 2.19], "Al49": [5.53, 4.84, 4.53], "Al51": [6.88, 8.85, 0.43], "N57": [0.39, 3.96, 2.77], "N63": [4.84, 5.98, 5.61], "N68": [2.57, 3.07, 5.12], "N71": [4.72, 9.01, 3.63], "N75": [5.19, 8.27, 0.59], "N76": [7.93, 8.1, 4.43], "N79": [5.61, 5.45, 2.85], "N82": [1.91, 3.53, 10.14], "N89": [6.8, 3.49, 4.4], "N97": [8.49, 4.96, 2.05], "N98": [3.1, 4.11, 2.39], "Yb108": [6.28, 7.55, 2.87]}}]}